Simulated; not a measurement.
{"step": "Pt(PF3)* → Pt* + PF3*", "face": "PtSi(011)", "about": "Part of a network of reactions for the thermal atomic layer deposition of PtSi on itself. The slab was cut from the crystal at rev-vdW-DF2's lattice (a = 5.657, b = 3.626, c = 5.967 Å), and is 8.2 Å thick, with its lowest 50% of atoms held and Si outermost. In rev-vdW-DF2 it had the lowest surface energy of 37 endings of 9 low-index faces that aren't polar, each in its smallest cell, at chemical potentials midway between those of the film's equilibria with its two neighbouring solids. In rev-vdW-DF2's tests of this slab with Cl, CO and an adatom, a finer k-mesh than the energies' moved an energy of adsorption by up to 0.02 eV (1.4%), and more held layers by 0.11 eV (9.7%), where the percentages are of those energies' mean size.", "method": "Plane-wave PAW DFT in our DFT code. rev-vdW-DF2 made the structures and vibrations, from starts that learned potentials proposed, and r²SCAN+rVV10, optB88-vdW and RPBE are single points on those structures. optB88-vdW is close kin to rev-vdW-DF2, so their agreement shows little, and RPBE has no dispersion, so it binds large fragments too weakly. A star marks what is adsorbed. Each fragment is alone in its cell on a clean face, where a film that grows is crowded and rough. Energies are electronic, with no zero-point energy unless they say so. The slab is Pt48Si48, with its lowest 48 atoms held, in a cell of 1.58 nm² by 25 Å, with a dipole correction. Its k-mesh is 2×2 shifted for structures and 2×2 shifted for energies, which are extrapolated from a Gaussian smearing of 0.2 eV. Each energy had a search for lower electronic states. rev-vdW-DF2's also tested for a magnet, and the other methods have spin only where it found one. Wavenumbers are with the slab held still, so by the reduced mass the stretch of a bond to one of its atoms is too low, by up to about half where that atom is much the lighter. Reactants and products are each at their lowest found, and apart, from runs that aren't among those timed here. Atoms count as bonded within 1.22 times the sum of their covalent radii plus 0.1 Å, and hollows of different stacking aren't told apart.", "search": "The learned potential PET-MAD began 18 scans and 40 guesses with the bonds half made, and refined the lowest, which it also tried at 24 other places. Another learned potential climbed from 32 copies of the lowest tops. DFT tried 3 of the lowest paths, and a lower one may exist. Moves between sites and conformers are taken to be faster than the step. One calculator jumped between all these structures, which is the likely cause of any warning on its trajectory's energy.", "known_errors": ["Against 15 barriers of small molecules on Ru, Rh, Ir and NiAl, derived from measurements (three are those of functionals that match molecular beams, one of them RPBE), the mean absolute error was 0.41 eV (46% of the mean size) in rev-vdW-DF2, 0.50 (55%) in r²SCAN+rVV10, 0.35 (39%) in optB88-vdW and 0.16 (18%) in RPBE. On average rev-vdW-DF2 put the 7 from the gas 0.56 eV (77%) too low, the 5 splittings on the surface 0.29 eV (31%) too low and the 3 recombinations 0.28 eV (22%) too high. In rev-vdW-DF2, 29 differences between them of over 0.2 eV (0.87 on average) were 58% off, and 86% had the right sign. So rev-vdW-DF2 missed our pass mark (0.2 eV and 25%, with differences under 50% off and 85% right in sign). RPBE met it. Trends between faces are barely tested. No measured case had a halogen, a precursor or a large ligand, or was on Mo or a silicide.", "In all 26 whole reactions that were checked against tabulated enthalpies (of metal halides, carbonyls and RuO₄), all four methods put the way from the gaseous precursor to the film too far uphill, by a mean 1.6 to 1.9 eV a molecule (47% to 57% of the mean size). Their spread doesn't show this error, and how it's shared among the steps is unknown.", "A random 162 steps were searched again on PET-MAD alone, about three times as hard and from another seed. In rev-vdW-DF2 its top was over 0.1 eV lower (about 14% of a typical barrier) in 24, and that much higher in 11. Only 10 of the lower ones were converged saddles that lead to the products, and those were at most 0.5 eV lower.", "As a test of the program alone, VASP made r²SCAN+rVV10 single points on the same structures for 1099 steps of smaller fragments without spin. Its barriers differed from our DFT code's by a mean 0.004 eV (0.6% of their mean size), and by at most 0.03."], "outcome": "The top is a saddle that was converged on DFT's forces, with a negative curvature along its mode. DFT relaxations from its two sides gave the structures before and after it. Those could stop at 0.05 eV/Å, so either may be a shelf and no true minimum.", "top_above_the_reactants_eV": {"rev-vdW-DF2": 1.55, "r²SCAN+rVV10": 1.87, "optB88-vdW": 1.48, "RPBE": 1.9, "range": "0.42 eV, 25% of their mean size (0.39 eV without RPBE)"}, "reaction_energy_eV": {"rev-vdW-DF2": 1.43, "r²SCAN+rVV10": 1.61, "optB88-vdW": 1.4, "RPBE": 2.0, "range": "0.60 eV, 37% of their mean size (0.21 eV without RPBE)", "signs": "agree"}, "rates": {"about": "By transition-state theory, at kT/h over the highest in free energy of the top and the two sides, with no tunnelling, diffusion or count of equivalent paths. Where two fragments meet, a constant is per site, and is to be multiplied by both coverages. The adsorbate's atoms vibrate harmonically on a rigid slab, with imaginary modes and those under 50 cm⁻¹ raised to that, which understates the entropy of what is loosely bound.", "°C": [200, 300, 400], "forward": {"rev-vdW-DF2_zero_point_change_to_the_top_eV": -0.05, "rev-vdW-DF2_prefactor_over_the_top_at_300_°C_per_s": "2.5e+13", "log10_rate_constant_per_s": {"rev-vdW-DF2": [-2.6, 0.3, 2.3], "r²SCAN+rVV10": [-6.1, -2.6, -0.2], "optB88-vdW": [-2.0, 0.7, 2.6], "RPBE": [-8.3, -4.5, -1.9], "range": [6.3, 5.2, 4.5], "range_without_RPBE": [4.1, 3.3, 2.8]}}, "backward": {"rev-vdW-DF2_zero_point_change_to_the_top_eV": -0.04, "rev-vdW-DF2_prefactor_over_the_top_at_300_°C_per_s": "3.3e+13", "log10_rate_constant_per_s": {"rev-vdW-DF2": [12.7, 12.9, 13.0], "r²SCAN+rVV10": [11.1, 11.6, 11.9], "optB88-vdW": [13.0, 13.1, 13.1], "RPBE": [13.0, 13.1, 13.1], "range": [1.9, 1.5, 1.2], "range_without_RPBE": [1.9, 1.5, 1.2]}}}, "in_rev-vdW-DF2": {"apart": {"Pt(PF3)*": "Pt to 2 Pt and 2 Si", "Pt*": "Pt to 4 Pt and 2 Si", "PF3*": "P to 1 Pt"}, "along_the_path": {"before": {"eV_against_the_top_on_the_structures_mesh": -1.35, "parting_Pt1–P3_Å": 2.18, "bonded": "Pt to 4 Pt and 2 Si"}, "top": {"eV_against_the_top_on_the_structures_mesh": 0.0, "parting_Pt1–P3_Å": 3.18, "bonded": "Pt to 4 Pt and 2 Si"}, "after": {"eV_against_the_top_on_the_structures_mesh": -0.11, "parting_Pt1–P3_Å": 3.78, "bonded": "Pt to 4 Pt and 2 Si; P to 2 Si"}}, "at_the_top": {"bonds_to_the_slab_Å": {"Pt1–Si(s)": [2.27, 2.41], "Pt1–Pt(s)": [2.77, 2.87, 2.89, 2.99]}, "own_bonds_Å": {"F2–P3": 1.6, "P3–F4": 1.59, "P3–F5": 1.6}, "bader_charge_e": -0.89, "bader_charges_e": {"Pt1": -0.78, "F2": -0.79, "P3": 2.27, "F4": -0.8, "F5": -0.79}, "work_function_eV": {"clean": 5.07, "with_it": 5.4}, "d_band_centre_of_the_bonded_atoms_when_clean_eV": -3.4, "largest_move_of_a_slab_atom_Å": 0.34, "wavenumbers_cm-1": "45i 14 46 51 60 72 90 109 130 310 320 441 752 770 778", "structure_Å": "Pt1 0.00 0.00 0.50; F2 -3.85 -0.25 3.29; P3 -2.55 -0.36 2.38; F4 -2.08 -1.81 2.86; F5 -1.59 0.49 3.34; Si(s) -0.05 -0.03 -1.91; Pt(s) 1.96 1.25 -1.21; Pt(s) -2.39 -0.25 -1.27; Pt(s) -0.27 -2.43 -1.00; Pt(s) -0.92 2.20 -0.90; Si(s) 1.86 -1.27 0.22"}}, "notes": ["In RPBE the top lies below the reactants or the products, so the barrier is only the rise to the higher of those."], "run_times": ["a search for a fragment's poses with the learned potential PET-MAD (101 atoms): 766 s on 16 vCPUs (AMD EPYC).", "a search for a step's saddles with the learned potential PET-MAD (101 atoms): 1,771 s on 16 vCPUs (AMD EPYC).", "rev-vdW-DF2 search for a saddle and its ends in our DFT code, with the learned potential PET-MAD choosing the steps, 2 runs (101 atoms): 373 to 965 s each on 16 vCPUs (AMD EPYC).", "rev-vdW-DF2 relaxation of a slab in our DFT code (96 atoms): 43 s on 16 vCPUs (AMD EPYC).", "rev-vdW-DF2 single point on a slab in our DFT code, with a search for lower electronic states, 3 runs (96 to 101 atoms): 25 to 295 s each on 16 vCPUs (AMD EPYC).", "r²SCAN+rVV10 single point on a slab in our DFT code, with a search for lower electronic states, 2 runs (96 to 101 atoms): 137 to 182 s each on 16 vCPUs (AMD EPYC).", "optB88-vdW single point on a slab in our DFT code, with a search for lower electronic states, 2 runs (96 to 101 atoms): 42 to 46 s each on 16 vCPUs (AMD EPYC).", "RPBE single point on a slab in our DFT code, with a search for lower electronic states, 2 runs (96 to 101 atoms): 25 to 32 s each on 16 vCPUs (AMD EPYC).", "searches for saddles and their ends with a learned potential, and not DFT (101 atoms): 12 s on one shared H100.", "rev-vdW-DF2 force constants of an adsorbate by finite differences in our DFT code (101 atoms): 575 s on 16 vCPUs (AMD EPYC)."]}